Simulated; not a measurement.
{"formula": "Sc2Au2Sn", "space_group": "P4/mbm", "property": "vacancy", "of": {"defect": "Sc vacancy", "charge": 0}, "method": {"name": "r²SCAN supercell, relaxed in a fixed cell", "program": "dft", "known_error": "In 25 pure metals the vacancy's energy was 0.3 eV from the measured one on average and up to 1.1 eV off; no alloy or metallic compound was checked, and of magnetic compounds only two oxides, whose O vacancies were 0.3 and 0.9 eV too high."}, "notes": ["The values leave out spin–orbit coupling.", "The remaining notes are on the crystal's structure and ground state.", "A real form can lie above another if it is made at high pressure or temperature. DFT can also misrank two forms, as r²SCAN puts rutile above anatase, and hcp Co above bcc."], "values": {"formation_energy_with_its_atom_put_in_its_element_eV": null, "element_as": null, "change_of_net_moment_muB": null}, "structure": {"cell": {"a": 7.608, "c": 3.516}, "sites": [["Sc", "4g", 0.1671, 0.6671, 0], ["Au", "4h", 0.3701, 0.8701, 0.5], ["Sn", "2b", 0, 0, 0.5]], "relaxed_in": "r²SCAN", "starting_structure": "a calculated one from the Materials Project"}, "ground_state": {"method": "r²SCAN", "program": "dft", "energy_above_hull_meV_per_atom": 50, "magnetic_order": "none"}, "notes_on_the_results": {"notes": ["Its energy isn't settled. The crystal itself has a lower form, into which the defect lets it relax. With the atom put back, the supercell of 60 atoms relaxes to 5 meV per atom under the crystal, or 0.27 eV in all. There Au has moved furthest, by 0.23 Å, and to within 0.1 Å the space group is Imma. In a metal, so small a gain may come from the sampling of k-points. In a supercell of 60 atoms that repeats every 10.8 Å, the calculation gave 2.35 eV for the vacancy, against hcp Sc (space group P6_3/mmc, ferromagnetic in r²SCAN, unlike the real metal; the moments lower that metal by about 40 meV per Sc atom). The vacancy is set against the supercell relaxed without it, which lies 0.27 eV under the undistorted crystal. A lone vacancy's energy in this crystal may be very different, so nothing here counts as a value. A learned potential (PET-OMat) finds the crystal itself ready to distort, as DFT does, so DFT started from the undistorted crystal. Other minima weren't looked for, and one may be lower.", "The remaining notes are on the crystal's structure and ground state.", "Another structure of this formula, one from the Materials Project in space group P4_2/mnm, lies 17 meV per atom below the crystal."]}, "run_times": {"this_property": ["The learned potential PET-OMat, relaxations of a supercell with a vacancy (59 atoms, 1 defect position): 33 s on 16 vCPUs (Intel Xeon).", "r²SCAN relaxation in a fixed cell, 2 runs (16 k-points): 76 s (60 atoms, 5 steps) and 95 s (59 atoms, 6 steps) on 16 vCPUs (Intel Xeon).", "r²SCAN single point, 4 runs: from 69 s (59 atoms, 16 k-points, spin-polarised) to 4.0 min (60 atoms, 147 k-points) on 16 vCPUs (Intel Xeon), summing to 9.4 min.", "r²SCAN single point, 2 runs (10 atoms): 10 s (96 k-points) and 33 s (882 k-points) on 4 vCPUs (Intel Xeon).", "Together these used 3.5 vCPU-hours.", "Its runs, timed or not, include those on the perfect crystal, but not any shared ones behind its element's energy."]}}